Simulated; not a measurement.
{"formula": "Hf4N3S", "space_group": "P6_3/mmc", "property": "relaxed structure and formation energy", "method": {"name": "r²SCAN", "program": "dft", "known_error": "On compounds other than oxides and halides in our tests, it missed measured formation enthalpies by 0.06 eV per atom and volumes by 1.6% on average. Its competing phases and elements may have used any of our builds. Put on one zero, their energies agreed within 0.13 meV per atom in nine of ten, but about one magnetic run in fifty ended in another state."}, "notes": ["A learned potential took the relaxation's first steps, and DFT finished it. No distortion of lower symmetry was looked for, except any that an order of spins or orbitals brings, so the crystal may be unstable against one.", "The values with spin–orbit coupling rest on a further run, with no atom moved. All the others leave it out.", "The hull is built from a list of measured and predicted phases of these elements, in the same method. Most of those were relaxed by a learned potential and then loosely by DFT, which in a few left the potential's cell as it was.", "In our tests the cohesive energies of 22 transition metals missed by 0.4 eV per atom on average, and a compound carries its elements' errors in proportion.", "The states at the Fermi level are averaged over about 0.1 eV.", "A label such as Hf1 counts that element's sites, in the structure's order.", "The formation energy is relative to hcp Hf, N₂ molecules and orthorhombic S₈.", "Our list of phases has no other structure of this formula, so none was compared."], "values": {"formation_energy_eV_per_atom": -1.757, "energy_above_hull_meV_per_atom": 104, "cohesive_energy_eV_per_atom": 7.1, "band_gap_eV": 0.0, "states_at_fermi_level_per_eV_per_atom": 0.35, "unenhanced_sommerfeld_coefficient_mJ_per_K2_per_mol_of_atoms": 0.83, "density_g_per_cm3": 12.69, "volume_Å3_per_atom": 12.89, "magnetic_order": "none", "formation_energy_with_spin_orbit_eV_per_atom": -1.751, "band_gap_with_spin_orbit_eV": 0.0, "states_at_fermi_level_with_spin_orbit_per_eV_per_atom": 0.36, "dimensions_of_bonding": 3, "is_polar": false, "nearest_neighbours_Å": {"Hf–N": 2.23, "Hf–S": 2.61}, "neighbours": {"Hf1": "3 N at 2.27 Å, 3 S at 2.61 Å and 10 Hf (3 at 3.11, 6 at 3.26 and 1 at 3.61 Å) [HfN₃S₃ octahedron, angles 77 to 95°]", "Hf2": "6 N (3 at 2.23 and 3 at 2.31 Å) and 12 Hf (3 at 3.11, 6 at 3.26 and 3 at 3.27 Å) [HfN₆ octahedron]", "N1": "6 Hf at 2.31 Å", "N2": "6 Hf (3 at 2.23 and 3 at 2.27 Å)", "S": "6 Hf at 2.61 Å"}, "lowest_mixture_of_other_formulas": [{"formula": "HfN", "space_group": "P6_3/mmc", "share_of_atoms": 0.75, "formation_energy_eV_per_atom": -1.918, "structure_is_from": "OQMD"}, {"formula": "HfS", "space_group": "P-6m2", "share_of_atoms": 0.25, "formation_energy_eV_per_atom": -1.689, "structure_is_from": "the Materials Project"}], "energy_above_that_mixture_meV_per_atom": 104}, "structure": {"cell": {"a": 3.256, "c": 22.465}, "sites": [["Hf", "4e", 0, 0, 0.1696], ["Hf", "4f", "1/3", "2/3", 0.0594], ["N", "2a", 0, 0, 0], ["N", "4f", "1/3", "2/3", 0.6128], ["S", "2c", "1/3", "2/3", 0.25]], "relaxed_in": "r²SCAN", "before_relaxation": {"source": "a calculated one from the Open Quantum Materials Database", "space_group": "P6_3/mmc", "cell": {"a": 3.25, "c": 22.507}, "sites": [["Hf", "4e", 0, 0, 0.1699], ["Hf", "4f", "1/3", "2/3", 0.059], ["N", "2a", 0, 0, 0], ["N", "4f", "1/3", "2/3", 0.6133], ["S", "2c", "1/3", "2/3", 0.25]]}}, "notes_on_the_results": {"notes": ["Through its 3 N and 3 S, Hf1 shares a face with 1 Hf, edges with 9 Hf, and corners with 9 Hf (Hf–N/S–Hf 138 to 178°). Through its 6 N, Hf2 shares edges with 12 Hf, and corners with 6 Hf (Hf–N–Hf 178 to 180°).", "The HfN in the mixture lies 39 meV per atom below a measured form, which is in space group Fm-3m (COD 1539063).", "No lower state came from starting with parallel spins."]}, "run_times": {"relaxation_and_ground_state": ["The learned potential PET-MAD, first guess at the structure, which DFT may not use (16 atoms): 16 s on 4 vCPUs (Intel Xeon).", "r²SCAN single point, 5 runs (16 atoms): from 13 s (242 k-points, light settings) to 33 s (242 k-points, spin-polarised, light settings) on 4 vCPUs (Intel Xeon), summing to 2.0 min.", "r²SCAN relaxation (16 atoms, 288 k-points, 6 steps): 13 s on 16 vCPUs (Intel Xeon).", "r²SCAN single point with band energies (16 atoms, 288 k-points, bands at 106 k-points): 14 s on 16 vCPUs (Intel Xeon).", "r²SCAN single point with density of states (16 atoms, 162 k-points, 1,296-point k-mesh for the density of states): 13 s on 16 vCPUs (Intel Xeon).", "r²SCAN+SOC single point with density of states (16 atoms, 162 k-points, 1,296-point k-mesh for the density of states): 40 s on 16 vCPUs (AMD EPYC).", "Together these used 30 vCPU-minutes."]}}